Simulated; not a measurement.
{"formula": "BaNiF4", "space_group": "Cmc2_1", "property": "relaxed structure and ground state", "method": {"name": "revPBE", "program": "dft", "in_general": "The crystal is relaxed with density functional theory in a plane-wave PAW code, using revPBE, a GGA functional, with spin. DFT starts from a learned potential's guess (PET-MAD or PET-OMat) where that lies near the starting structure, and from the starting structure too where the guess goes far. A few collinear magnetic orders are tried wherever a moment survives, and the relaxation keeps the starting symmetry unless such an order lowers it. All this is at 0 K, for perfectly ordered crystals, without zero-point energy, spin–orbit coupling, a Hubbard U or long-range dispersion forces."}, "structure": {"cell": {"a": 4.237, "b": 15.151, "c": 5.946}, "sites": [["Ba", "4a", 0, 0.1481, 0], ["Ni", "4a", 0, 0.4145, 0.0447], ["F", "4a", 0, 0.0818, 0.5554], ["F", "4a", 0, 0.3031, 0.2337], ["F", "4a", 0, 0.3401, 0.7671], ["F", "4a", 0, 0.4724, 0.3632]], "relaxed_in": "revPBE", "starting_structure": "a measured one from the Crystallography Open Database", "before_relaxation": {"space_group": "Cmc2_1", "cell": {"a": 4.159, "b": 14.492, "c": 5.808}, "sites": [["Ba", "4a", 0, 0.1458, 0], ["Ni", "4a", 0, 0.4122, 0.0363], ["F", "4a", 0, 0.0798, 0.5411], ["F", "4a", 0, 0.302, 0.2384], ["F", "4a", 0, 0.3329, 0.7665], ["F", "4a", 0, 0.4757, 0.3497]]}}, "values": {"volume_Å3_per_atom": 15.91, "density_g_per_cm3": 4.73, "formation_energy_eV_per_atom": -2.713, "band_gap_eV": 1.71, "least_direct_gap_eV": 1.71, "magnetic_order": "antiferromagnetic", "net_spin_moment_μB_per_formula_unit": 0.0, "largest_atomic_spin_moment_μB": 1.61}, "measured": ["Measured at an unlisted temperature: a = 4.159 Å, b = 14.492 Å and c = 5.808 Å (Kim et al., Journal of the American Chemical Society, 2010; COD 4103705). The relaxed volume is 9.0% larger. In the measured cell, the relaxed fractional coordinates put every atom within 0.11 Å of its measured place."], "notes_on_the_results": {"notes": ["Relaxed BaNiF₄: space group Cmc2_1, 12 atoms in the primitive cell, 15.91 Å³ per atom, 4.73 g/cm³", "Neighbours: Ba has 11 F at 2.65 to 3.50 Å [2 more F at 4.03 Å]. Ni has 6 F at 2.00 to 2.12 Å [NiF₆ octahedron, angles 81 to 97°]. F1 has 2 Ni at 2.12 Å (175° apart) and 3 Ba (1 at 2.83, 1 at 3.45 and 1 at 3.50 Å). F2 has 1 Ni at 2.03 Å and 3 Ba (1 at 2.73 and 2 at 2.75 Å). F3 has 1 Ni at 2.00 Å and 3 Ba (2 at 2.65 and 1 at 3.22 Å). F4 has 2 Ni at 2.03 and 2.09 Å (147° apart) and 2 Ba at 2.91 Å. The shortest Ba–Ni distance is 3.57 Å and Ni–Ni 3.94 Å.", "Formation energy: −2.713 eV per atom, from bcc Ba (space group Im-3m), ferromagnetic fcc Ni (space group Fm-3m) and F₂ molecules.", "Magnetism: antiferromagnetic, with no net moment. Spins are opposed in all of the Ni–Ni pairs at 3.94 Å and in all at 4.24 Å. The spins form alternating (112) layers, 2.4 Å apart. The pairs that F bridges at over 140° are Ni–F–Ni at 3.94 Å (147°) and 4.24 Å (175°), all opposed. The moments within atomic spheres, whose radii are about 0.4 of each atom's shortest bond and so grow with it, are Ni ±1.61, F2 ±0.05, F3 ±0.05 μB.", "This is the lowest state found from nine collinear starts. On the structure relaxed from parallel spins, rougher runs with fewer k-points give the states these energies in meV per Ni, by the share of Ni–Ni pairs that are opposed: this order (all at 3.94 Å, all at 4.25 Å and half at 6.19 Å), −62; half at 3.94 Å, all at 4.25 Å and half at 6.19 Å, −54; none at 3.94 Å, all at 4.25 Å and half at 6.19 Å, −46; all at 3.94 Å, none at 4.25 Å and none at 6.19 Å, −18.2; parallel, 0. With each relaxed and with the full k-points, this state lies 66 meV per Ni below parallel spins. The list leaves out further states, from −18.2 up.", "Band gap (revPBE): 1.71 eV, direct. That is in the zone of the magnetic cell, which is twice as large as the crystal's primitive cell and folds its bands."]}, "run_times": {"this_calculation": ["revPBE single point, 13 runs: from 7 s (12 atoms, 36 k-points, light settings) to 44 s (24 atoms, 20 k-points, spin-polarised, light settings) on 4 vCPUs, summing to 3.8 min.", "revPBE single point (24 atoms, 120 k-points, spin-polarised): 32 s on 16 vCPUs (Intel Xeon).", "revPBE relaxation (12 atoms, 48 k-points, spin-polarised, 6 steps): 22 s on 4 vCPUs (AMD EPYC).", "revPBE relaxation (24 atoms, 24 k-points, spin-polarised, 5 steps): 13 s on 16 vCPUs (Intel Xeon).", "revPBE single point with band energies, 2 runs (24 atoms, 120 k-points, spin-polarised): 32 s (bands at 27 k-points) and 67 s (bands at 85 k-points) on 16 vCPUs.", "Together these used 55 vCPU-minutes."]}}